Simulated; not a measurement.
{"formula": "InGaP2", "space_group": "R3m", "property": "point defect", "of": {"defect": "Sn on In's site"}, "method": {"name": "HSE06 supercell at one k-point, with the atoms held where r²SCAN left them after a search in PBEsol, and corrected for its size", "program": "VASP 6.6.1, with our DFT code for the band gap and the permittivities, and pydefect 0.10.1 for the correction", "known_error": "Twenty donors' levels were 0.13 eV from measured ones on average, but the eight deeper than 0.1 eV were 0.3 off and the worst 1.2."}, "notes": ["Charges from +1 to −1 were calculated, in a supercell of 48 atoms whose images lie 10.6 Å apart. There, at one mean-value k-point, away from Γ, VASP relaxed eleven defect structures with PBEsol, and then, with r²SCAN, the best at each charge that the defect held. A relaxation stops, often at its first step in the second functional, once it is predicted to gain under 4 meV more in the first or 8 meV in the second, and that gain is counted. One that runs out of steps may have up to 50 meV left. The size correction (after Kumagai and Oba) uses a static permittivity of 12.2 to 12.4 by axis.", "Only the nearest neighbours are listed, so longer bonds may be left out.", "A shallow level's depth isn't the hybrid's own, since the model takes its mass and permittivity from the study in r²SCAN."], "caution": "The crystal's structure or ground state is in some doubt; see the notes after the results.", "values": {"host_band_gap_eV": 1.49, "stable_charges": [1, 0], "transition_levels": [{"charges": "+1/0", "above_valence_band_eV": 1.47, "below_conduction_band_eV": 0.01, "kind": "shallow donor"}]}, "structure": {"cell": {"a": 4.014, "c": 19.761}, "sites": [["In", "3a", 0, 0, 0], ["Ga", "3a", 0, 0, 0.4997], ["P", "3a", 0, 0, 0.1293], ["P", "3a", 0, 0, 0.6187]], "relaxed_in": "r²SCAN", "starting_structure": "a calculated one from the Materials Project"}, "ground_state": {"method": "r²SCAN", "program": "our DFT code", "energy_above_hull_meV_per_atom": 42, "magnetic_order": "none"}, "notes_on_the_results": {"notes": ["VASP then ran HSE06 on three of the defect's structures and on the perfect cell, with the atoms held. Those are the states that were stable in r²SCAN or might become so, and the hybrid hasn't tested any other charge. The valence-band top is the perfect cell's highest level, moved by r²SCAN's step from its k-point to the true top, and the gap of 1.5 eV is HSE06's by our DFT code.", "As the Fermi level rises through the gap, the defect's charge goes from +1 to 0. (+1/0) is shallow: no deeper state of its electron was found, and a hydrogen-like model with a calculated band mass of 0.13 free-electron masses binds it by roughly 0.012 eV. No negative state was found to be stable in the gap.", "Counting from the valence-band top, the study from r²SCAN's energies, in the same gap, has (+1/0) shallow, about 0.012 eV from the conduction-band bottom by a hydrogen-like model.", "At a charge of +1, it has 4 P at 2.48 to 2.55 Å, where In had 4 P at 2.50 to 2.55 Å.", "The remaining notes are on the crystal's structure and ground state.", "Another structure of this formula, one from Alexandria in space group I-42d, lies 30 meV per atom below the crystal.", "At its size, the gap in r²SCAN is typically 20 to 40% too narrow, by our tests, and can be under half the real one."]}, "run_times": {"this_property": ["Our DFT code, r²SCAN single point (4 atoms, 108 k-points): 6 s on 4 vCPUs (AMD EPYC).", "Our DFT code, HSE06 single point with band energies (4 atoms, 196 k-points, bands at 1 k-point): 26 s on 16 vCPUs (AMD EPYC).", "Our DFT code, r²SCAN single point with band energies (4 atoms, 196 k-points, bands at 4 k-points): 5 s on 4 vCPUs (AMD EPYC).", "Our DFT code, r²SCAN DFPT Γ-point phonons, permittivity and Born charges with their ground state (4 atoms, 256 k-points, 864-point k-mesh for the density and further k-points of its own for the field's response): 25 s on 16 vCPUs (AMD EPYC).", "pydefect, finite-size charge corrections, 14 runs: 2 to 4 s each on 4 vCPUs, summing to 38 s.", "Its runs, timed or not, include those on the perfect crystal, and the semilocal search for the defect's structures."]}}